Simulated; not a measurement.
{"formula": "TaV2Mo2", "space_group": "R-3m", "property": "optical response and colour of a metal", "method": {"name": "r²SCAN", "program": "dft", "known_error": "In our tests on 21 metals, its reflectance near 633 nm missed the measured one by 4 percentage points in the median, but by 19 to 28 in copper, TiN and AuAl₂, and in an earlier test by 38 in VN."}, "notes": ["The spectrum is that of independent particles, without local fields or spin–orbit coupling. The free electrons' damping isn't calculated, but taken as 0.1 eV. The transitions between bands are smeared by 0.1 eV, and their lifetimes, which would smooth peaks and dips, are left out.", "A reflectance is a flat surface's at normal incidence, and the colour is that of its mirror reflection in daylight. They and ε are means over polarisations. The film is free-standing and has that mean ε, and the sunlight is AM1.5G. The sphere is far smaller than the wavelength, and a value for a range is a mean over photon energy. The dip is the lowest clear local minimum from 390 to 750 nm, and its place is only rough.", "The lowest plasmon is taken as the first energy at which ε₁ rises through zero with an ε₂ under 2, or under 5 if that zero is sharp. The strongest peak of energy loss can lie far higher. Over 8 eV ε₁ often grazes zero, so the plasmon can be many eV wide, and another zero could have counted. Its energy hasn't been tested against measurement."], "structure": {"cell": {"a": 4.354, "c": 13.827}, "sites": [["Ta", "3a", 0, 0, 0], ["V", "6c", 0, 0, 0.2052], ["Mo", "6c", 0, 0, 0.4044]], "relaxed_in": "r²SCAN", "starting_structure": "a calculated one from the Alexandria database"}, "values": {"unscreened_plasma_energy_of_free_electrons_eV": 5.16, "least_unscreened_plasma_energy_over_polarisations_eV": 5.06, "polarisation_of_plasmon_and_onset": "none, as they are those of the mean ε", "lowest_plasmon_eV": 11.03, "interband_onset_eV": null, "reflectance_percent": {"450 nm": 56, "550 nm": 60, "633 nm": 61, "650 nm": 61}, "permittivity_at_633_nm": {"ε1": -2.1, "ε2": 30}, "dip_in_reflectance": {"wavelength_nm": 410, "reflectance_percent": 54}, "interband_ε2": {"0.5 eV": 96, "0.75 eV": 83, "1 eV": 63, "1.25 eV": 40, "1.5 eV": 34, "2 eV": 29, "3 eV": 21, "5 eV": 17}, "plasmonic_quality_−ε1/ε2_at_633_nm": 0.07, "colour_CIELAB": {"L*": 82, "a*": 0, "b*": 3, "C*": 4}, "sunlight_absorbed_by_an_opaque_piece_percent": 34, "daylight_through_a_10_nm_film_percent": 15, "width_of_hyperbolic_range_eV": 0.0, "absorption_of_a_small_sphere_in_water_um2_per_um3": {"400 to 700 nm": 11, "700 to 1350 nm": 3.5}, "mean_interband_ε2_from_800_to_2500_nm": 61}, "ground_state": {"method": "r²SCAN", "program": "dft", "energy_above_hull_meV_per_atom": 46, "magnetic_order": "none"}, "notes_on_the_results": {"notes": ["The free electrons' plasma energy is 5.16 eV (5.1 across c and 5.4 along c). The mean ε₁ first rises through zero at 2.85 eV, but with an ε₂ of 21 that is too damped to count as a plasmon. The lowest zero that is sharp, or has little loss, is the plasmon at 11.03 eV.", "The mean ε₂ of the transitions between bands is already over 1 at 0.3 eV, the lowest energy that is looked at, so no onset is given. A clear window, in which it stays under 1 just above the plasmon, is looked for only where the plasmon lies under 5 eV.", "The absorption of a small sphere of it in water has no strong, clear peak between 0.5 and 5 eV, but rises to 26 μm² per μm³ by 5 eV. The sphere's plasmon needs ε₁ near −3.5 and a small ε₂.", "From 3.60 eV to 4.20 eV, ε₁ is negative for one polarisation and positive for another, and that is the widest of several such stretches. But to count as hyperbolic it has to be larger in size than ε₂ in both, and no such range is 0.05 eV wide. Within that stretch it comes nearest at 4.04 eV, where ε is 2.2 + 23i across c and −2.9 + 21i along c."]}, "run_times": {"this_property": ["r²SCAN single point with independent-particle optics (5 atoms, 800 k-points, 84 bands, k·p interpolation between the k-points): 46 s on 4 vCPUs (AMD EPYC)."]}}